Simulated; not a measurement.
{"formula": "LaFeIrO6", "space_group": "P312", "property": "a calculation that gave no result", "of": {"calculation": "magnetocrystalline anisotropy", "settings": {"functional": "r2SCAN", "self-consistent": false}}, "method": {"name": "magnetocrystalline anisotropy, for the crystal as relaxed in r²SCAN+U (U = 2.5 eV on Fe)", "program": "dft"}, "notes": ["The remaining notes are on the crystal's structure and ground state.", "The magnetic orders were compared without spin–orbit coupling, which is strong on Ir, and can change which is lowest.", "r²SCAN+U can choose the wrong magnetic order, or give one to a crystal that really has none."], "caution": "The crystal's structure or ground state is in some doubt; see the notes after the results.", "structure": {"cell": {"a": 5.201, "c": 5.139}, "sites": [["La", "1a", 0, 0, 0], ["Fe", "1d", "1/3", "2/3", 0.5], ["Ir", "1f", "2/3", "1/3", 0.5], ["O", "6l", -0.0116, 0.3651, 0.7093]], "relaxed_in": "r²SCAN+U (U = 2.5 eV on Fe)", "starting_structure": "a guess, made by putting other elements into another crystal's structure, and relaxing or resizing it with learned potentials"}, "ground_state": {"method": "r²SCAN+U", "program": "dft", "energy_above_hull_meV_per_atom": 10, "magnetic_order": "antiferromagnetic"}, "notes_on_the_results": {"notes": ["The anisotropy is not settled, since spin–orbit coupling cants the spins or mixes the levels too strongly for second variation to hold. Second variation gives K = −0.72 MJ/m³, which isn't given as a value. Spin–orbit coupling is added to the collinear state by second variation. In r²SCAN the spin moments within atomic spheres are Fe ±3.76, Ir ±1.07, O ±0.06 μB. This calculation leaves out the U, so its moments and gap differ from the ground state's. The magnetic atoms are taken to be those of Fe and Ir. Without spin–orbit coupling, and on a rough k-mesh, the gap is about 0.3 eV. The finest k-mesh has 2,025 points, with 136 empty bands and a smearing of 0.05 eV.", "The remaining notes are on the crystal's structure and ground state.", "The crystal has moments on Ir, which has no U, and in our tests on such compounds the gap in r²SCAN+U was typically a third of HSE06's."]}, "run_times": {"this_calculation": ["r²SCAN single point with force-theorem magnetic anisotropy (18 atoms, 75 k-points, spin-polarised): 1.7 min on 4 vCPUs (AMD EPYC).", "r²SCAN single point with force-theorem magnetic anisotropy, 2 runs (18 atoms, 75 k-points, spin-polarised): 4.0 min (2,025-point k-mesh for the non-self-consistent bands) and 4.2 min (600-point k-mesh for the non-self-consistent bands) on 16 vCPUs.", "pymatgen, Ewald sums of magnetic dipoles: 1 s on 4 vCPUs (Intel Xeon).", "Together these used 2.3 vCPU-hours."]}}